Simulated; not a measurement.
{"formula": "La3Mg7Al4", "space_group": "C2/m", "property": "plasma frequency and Fermi velocity", "method": {"name": "r²SCAN", "program": "The DFT code and BoltzTraP2 26.3.1", "known_error": "In our tests on 28 metals, its plasma frequencies missed the measured ones by 13% in the median and were mostly too high, most of all in the magnets Fe and FeSn, at 1.7 and 2.6 times the measured."}, "notes": ["BoltzTraP2 interpolated the bands from 3629 irreducible k-points. The sums over the Fermi surface are at 300 K, without spin–orbit coupling. The plasma frequency is Drude's, unscreened. All electrons are taken to have one mean free path λ, which isn't calculated. Correlations that make electrons heavier are left out."], "values": {"plasma_frequency_eV": 2.37, "rms_fermi_velocity_1e5_m_per_s": 3.87, "resistivity_times_mean_free_path_1e-16_ohm_m2": 36.3, "lowest_plasma_frequency_eV": 2.01, "highest_plasma_frequency_eV": 2.65, "resistivity_times_mean_free_path_along_best_axis_1e-16_ohm_m2": 30.8, "resistivity_times_mean_free_path_along_worst_axis_1e-16_ohm_m2": 51.0}, "structure": {"cell": {"a": 17.457, "b": 4.724, "c": 10.418, "beta": 125.8}, "sites": [["La", "2a", 0, 0, 0], ["La", "4i", 0.2971, 0, 0.2878], ["Mg", "2c", 0, 0, 0.5], ["Mg", "4i", 0.1591, 0, 0.4276], ["Mg", "4i", 0.3298, 0, 0.9825], ["Mg", "4i", 0.4955, 0, 0.6946], ["Al", "4i", 0.1273, 0, 0.843], ["Al", "4i", 0.3479, 0, 0.7326]], "relaxed_in": "r²SCAN", "starting_structure": "a calculated one from the Alexandria database"}, "ground_state": {"method": "r²SCAN", "program": "dft", "energy_above_hull_meV_per_atom": 44, "magnetic_order": "none"}, "notes_on_the_results": {"notes": ["The plasma frequency is 2.65 eV along b, 2.41 at 6° from the normal to the ab plane and 2.01 at 6° from a, with a root mean square of 2.37. On their own k-mesh, these sums have 0.36 states per eV and atom at the Fermi level.", "The resistivity times λ is 30.8 × 10⁻¹⁶ Ω m² along b, 32.9 at 5° from the normal to the ab plane and 51.0 at 5° from a, with a harmonic mean of 36.3."]}, "run_times": {"this_property": ["r²SCAN single point with band energies, 10 runs (14 atoms, 135 k-points): from 12 s (bands at 69 k-points) to 75 s (bands at 1,815 k-points) on 16 vCPUs (AMD EPYC), summing to 6.9 min.", "BoltzTraP2, band interpolation and Boltzmann transport, 4 runs (14 atoms, 8 bands): from 3 s (457 irreducible k-points) to 7 s (1,256 irreducible k-points) on 4 vCPUs, summing to 19 s.", "BoltzTraP2, band interpolation and Boltzmann transport (14 atoms, 8 bands, 3,629 irreducible k-points): 34 s on 32 vCPUs (AMD EPYC).", "Together these used 2.2 vCPU-hours."]}}